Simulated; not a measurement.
{"formula": "Ca2CuO3", "space_group": "Immm", "property": "sound speeds, the Debye temperature, and rough estimates of the thermal conductivity", "method": {"name": "Christoffel's equation for sound, starting from the crystal as relaxed in optB88-vdW", "program": "VASP 6.6.1", "run_in": "optB88-vdW", "by_quantity": ["Debye temperature, longitudinal speed of sound, transverse speed of sound: optB88-vdW, from the elastic constants"], "in_general": "The elastic constants, from strained cells in the ground state's own method, give the speeds and the Debye temperature. Cahill's model gives the conductivity of a glass, and Slack's formula a rough one for the crystal, with no scattering calculated and the anharmonicity guessed from Poisson's ratio. In our test on 51 measured crystals, with r²SCAN's elastic constants, Slack's was typically off by a factor of 2.6, either way. The ground state's own program gives the stresses. Our own scripts fit the elastic constants to them, and apply the published formulas."}, "values": {"longitudinal_sound_speed_of_a_polycrystal_in_km/s": 6.99, "shear_sound_speed_of_a_polycrystal_in_km/s": 3.95, "Debye_mean_of_the_sound_speeds_in_km/s": 4.3, "highest_sound_speed_in_any_direction_in_km/s": 8.35, "lowest_sound_speed_in_any_direction_in_km/s": 3.03, "acoustic_impedance_of_a_polycrystal_in_MRayl": 29.6, "Debye_temperature_from_the_elastic_constants_in_K": 551, "least_lattice_thermal_conductivity_at_300_K_by_Cahill's_model_in_W/(m_K)": 1.24, "lattice_thermal_conductivity_at_300_K_by_Slack's_formula_in_W/(m_K)": 15.9}, "structure": {"cell": {"a": 3.247, "b": 3.808, "c": 12.156}, "sites": [["Ca", "4i", 0, 0, 0.3506], ["Cu", "2a", 0, 0, 0], ["O", "2d", 0.5, 0, 0.5], ["O", "4i", 0, 0, 0.1612]], "relaxed_in": "optB88-vdW", "starting_structure": "a measured one from the Crystallography Open Database"}, "notes_on_the_results": {"notes": ["Sound, from the elastic constants by VASP's optB88-vdW: in a polycrystal 6.99 km/s lengthwise and 3.95 in shear, from a bulk modulus of 119 GPa, a shear modulus of 66.0 GPa and a density of 4.24 g/cm³. Its acoustic impedance is 29.6 MRayl.", "The three waves' speeds in km/s are 6.59, 3.26 and 3.03 along a; 7.86, 4.95 and 3.03 along b; 7.89, 4.95 and 3.26 along c. Over all directions they range from 3.03 to 8.35.", "Debye temperature: 551 K, from a mean speed of 4.30 km/s, which is over the single crystal's directions and weights the slowest waves most.", "Cahill's model gives 1.24 W/(m K) at 300 K for the conductivity that its lattice would have as a glass, which is roughly the least that it could have.", "Slack's formula gives 16 W/(m K) at 300 K, for 6 atoms in the primitive cell and a Grüneisen parameter of 1.58, which is only guessed from Poisson's ratio, 0.27. No scattering of phonons was calculated."]}, "run_times": {"this_calculation": ["The learned potential PET-OMat, finite-difference Hessian to precondition DFT's relaxation, 9 runs (12 atoms): 9 to 10 s each on 4 vCPUs (AMD EPYC), summing to 88 s.", "VASP, optB88-vdW relaxation in a fixed cell for the elastic constants, 9 runs (12 atoms, 12×12×12 k-mesh, spin-polarised, 2 steps): 56 min to 2.9 h each on 16 vCPUs, summing to 15 h.", "Together these used 248 vCPU-hours."]}}